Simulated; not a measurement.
{"formula": "AgTi4Se8", "space_group": "R-3m", "property": "orbital make-up of the electronic states", "method": {"name": "r²SCAN, with Löwdin's projections of the states", "program": "our DFT code", "known_error": "In our tests on 61 crystals, our DFT code and VASP agreed within 0.05 eV on a centre and 1 point on a share nine times in ten, but another choice of orbitals often changes a share by 10 to 60% of itself, and typically moves a centre by 0.1 eV, or by 0.3 for an early metal's d and 0.7 for a metal's p."}, "notes": ["Our DFT code projects the states on free atoms' orbitals, made orthogonal by Löwdin's method, and our own script averages over energy, so counts and shares are approximate.", "A shell's centre is the mean energy of the middle 80% of its filled states, over all its element's atoms, and its marks are the means around their 10% and 90% points. Its count includes its share of the bonds, so a formally empty shell has one too.", "Energies are from the Fermi level, and states are counted down to −12 eV, or −17 for Ti 3d and Se 4p. A shell may have gaps between its marks, so its centre is a mean and needn't be a level. Weight in a distant band can pull a mark far out, and the centre too.", "Densities of states are of both spins, and are converged to about 5%, except beside narrow peaks and in dips. Those at the Fermi level are averaged over about 0.1 eV, so beside a steep edge they take in its tail.", "The rest of the states lies in shells that aren't named, such as most elements' outer s, or in no orbital, as between the atoms. Most metals' empty p shells aren't projected on, so their neighbours' counts and shares take in part of that weight.", "These states are calculated without spin–orbit coupling, which would split Se 4p."], "caution": "The crystal's structure or ground state is in some doubt; see the notes after the results.", "structure": {"cell": {"a": 7.163, "c": 20.634}, "sites": [["Ag", "3a", 0, 0, 0], ["Ti", "3b", 0, 0, 0.5], ["Ti", "9d", 0.5, 0, 0.5], ["Se", "6c", 0, 0, 0.2402], ["Se", "18h", 0.1661, 0.8339, 0.5738]], "relaxed_in": "r²SCAN", "starting_structure": "a calculated one from the Alexandria database"}, "values": {"filled_shells": {"Ag 4d": {"electrons_per_atom": 9.8, "centre_eV": -4.0, "lower_mark_eV": -5.0, "upper_mark_eV": -2.3}, "Ti 3d": {"electrons_per_atom": 2.7, "centre_eV": -3.07, "lower_mark_eV": null, "upper_mark_eV": -0.9}, "Se 4p": {"electrons_per_atom": 4.6, "centre_eV": -3.27, "lower_mark_eV": -5.1, "upper_mark_eV": -1.5}}, "states_at_the_fermi_level_per_eV_per_atom": 0.37, "mean_states_per_eV_per_atom_in_ranges_from_the_fermi_level": {"−1.5 to 0 eV": 0.27, "−0.3 to 0 eV": 0.26, "0 to 0.3 eV": 0.63, "0 to 1.5 eV": 1.05}, "shares_at_the_fermi_level_percent": {"Ti 3d": 81, "Se 4p": 13, "Ag 4d": 1, "the rest": 5}, "states_at_the_fermi_level_per_eV_per_atom_of_its_element": {"Ag 4d": 0.024, "Ti 3d": 0.97, "Se 4p": 0.081}}, "ground_state": {"method": "r²SCAN", "program": "our DFT code", "energy_above_hull_meV_per_atom": 36, "magnetic_order": "ferromagnetic", "kind_of_order_is_decided_in_this_method": false}, "notes_on_the_results": {"notes": ["Part of Ti 3d lies far down, among the s bands, which pull its lower mark down to −7.2 eV, so that isn't given as a value.", "Within 1.5 eV of the Fermi level the density of states, per eV and atom and averaged over about 0.1 eV, is highest (1.93) at +1.30 eV. Within 1.5 eV of the Fermi level it is lowest (0.084) at −0.50 eV.", "The remaining notes are on the crystal's structure and ground state.", "The magnetic order is undecided, since the lowest states are too close to rank with confidence. DFT often gives a metal weak moments that the real one lacks, so this one's may not be real."]}, "run_times": {"this_property": ["Our DFT code, r²SCAN single point with density of states, 3 runs (13 atoms, 11×11×11 k-mesh for the density of states, spin-polarised): from 57 s (6×6×6 k-mesh) to 1.9 min (9×9×9 k-mesh) on 16 vCPUs, summing to 4.3 min."]}}